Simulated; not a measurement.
{"formula": "Nb6Mo5Ru", "space_group": "Immm", "property": "plasma frequency and Fermi velocity", "method": {"name": "r²SCAN", "program": "The DFT code and BoltzTraP2 26.3.1", "known_error": "In our tests on 28 metals, its plasma frequencies missed the measured ones by 13% in the median and were mostly too high, most of all in the magnets Fe and FeSn, at 1.7 and 2.6 times the measured."}, "notes": ["BoltzTraP2 interpolated the bands from 1178 irreducible k-points. The sums over the Fermi surface are at 300 K, without spin–orbit coupling. The plasma frequency is Drude's, unscreened. All electrons are taken to have one mean free path λ, which isn't calculated. Correlations that make electrons heavier are left out."], "values": {"plasma_frequency_eV": 6.23, "rms_fermi_velocity_1e5_m_per_s": 6.66, "resistivity_times_mean_free_path_1e-16_ohm_m2": 8.95, "lowest_plasma_frequency_eV": 5.81, "highest_plasma_frequency_eV": 6.68, "resistivity_times_mean_free_path_along_best_axis_1e-16_ohm_m2": 8.05, "resistivity_times_mean_free_path_along_worst_axis_1e-16_ohm_m2": 10.2}, "structure": {"cell": {"a": 4.538, "b": 6.415, "c": 13.621}, "sites": [["Nb", "4g", 0, 0.2498, 0], ["Nb", "8l", 0, 0.25, 0.3337], ["Mo", "2b", 0, 0.5, 0.5], ["Mo", "4i", 0, 0, 0.1666], ["Mo", "4j", 0.5, 0, 0.3346], ["Ru", "2c", 0.5, 0.5, 0]], "relaxed_in": "r²SCAN", "starting_structure": "a calculated one from the Alexandria database"}, "ground_state": {"method": "r²SCAN", "program": "dft", "energy_above_hull_meV_per_atom": 0, "magnetic_order": "none"}, "notes_on_the_results": {"notes": ["The plasma frequency is 6.68 eV along b, 6.19 along c and 5.81 along a, with a root mean square of 6.23. On their own k-mesh, these sums have 0.55 states per eV and atom at the Fermi level.", "The resistivity times λ is 8.05 × 10⁻¹⁶ Ω m² along b, 8.85 along c and 10.2 along a, with a harmonic mean of 8.95."]}, "run_times": {"this_property": ["r²SCAN single point with band energies, 8 runs (12 atoms, 240 k-points): from 11 s (bands at 77 k-points) to 29 s (bands at 320 k-points) on 16 vCPUs, summing to 2.4 min.", "BoltzTraP2, band interpolation and Boltzmann transport, 4 runs (12 atoms, 9 bands): from 6 s (77 irreducible k-points) to 14 s (1,178 irreducible k-points) on 4 vCPUs (AMD EPYC), summing to 37 s.", "Together these used 41 vCPU-minutes."]}}